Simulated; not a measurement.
{"formula": "MoZn6", "space_group": "Fm-3m", "property": "surface energy and work function", "of": {"face": "(1 1 1)", "terminations": ["3 Zn, with MoZn3 at 2.20 Å beneath it as cut", "MoZn3, with 3 Zn at 2.20 Å beneath it as cut"]}, "method": {"name": "r²SCAN on a slab", "program": "dft", "known_error": "In our r²SCAN tests on four faces of Fe and Ni, work functions were 0.25 to 1.0 eV too low, and Fe's mean surface energy matched measurement; other magnets' are untested."}, "notes": ["The slab was started in the crystal's magnetic order, and no other was tried at the face.", "The surface stress is rough: in our test on one face of a metal, it went from 0.8 to 1.9 N/m with the mesh and the thickness.", "The cut breaks 23.9 Zn–Zn (2.69 Å) and 11.9 Mo–Zn (2.69 Å) bonds per nm², for the two new faces together.", "The slab's two sides differ, so its energy and stress are their means, and any pair of numbers is in the order of the terminations.", "The slab is bare and stoichiometric. A learned potential (PET-OMat) chose its cut and starting positions, from which r²SCAN relaxed it, with its middle held. A reconstruction may have been missed, and no other thickness was tried."], "caution": "Some of these results are doubtful; see the notes after them.", "values": {"mean_surface_energy_J_per_m2": 1.27, "work_function_eV": [4.05, 4.2], "mean_tensile_surface_stress_averaged_over_directions_N_per_m": 0.9, "outer_atoms_move_out_from_slab_middle_A": [{"Zn": -0.08}, {"Mo": -0.04, "Zn": -0.04}]}, "structure": {"cell": {"a": 7.62}, "sites": [["Mo", "4a", 0, 0, 0], ["Zn", "24d", 0, 0.25, 0.25]], "relaxed_in": "r²SCAN", "starting_structure": "a calculated one from the Materials Project", "slab": {"atoms": 21, "thickness_A": 13.2, "surface_cell": {"a": 5.39, "b": 5.39, "gamma": 120.0}}}, "ground_state": {"method": "r²SCAN", "program": "dft", "energy_above_hull_meV_per_atom": 4, "magnetic_order": "ferromagnetic"}, "notes_on_the_results": {"notes": ["The final run, on a finer mesh than the relaxation's, leaves forces of up to 0.08 eV/Å, so the moves are rough.", "The remaining notes are on the crystal's structure and ground state.", "DFT often gives a metal weak moments that the real one lacks, so this one's may not be real."]}, "run_times": {"this_property": ["The learned potential PET-OMat, first guess at the structure, which DFT may not use (7 atoms): 7 s on 4 vCPUs (Intel Xeon).", "The learned potential PET-OMat, screening and relaxations of candidate slabs, 3 runs (at most 96 atoms): from 45 s (1 face) to 2.3 min (7 faces) on 16 vCPUs (AMD EPYC), summing to 3.9 min.", "r²SCAN relaxation in a fixed cell, 5 runs (spin-polarised, cell with vacuum, 4 steps): from 37 s (21 atoms, 49 k-points) to 92 s (28 atoms, 35 k-points) on 16 vCPUs (AMD EPYC), summing to 4.8 min.", "r²SCAN single point, 5 runs: from 33 s (28 atoms, 88 k-points, cell with vacuum) to 2.5 min (28 atoms, 88 k-points, spin-polarised, cell with vacuum) on 16 vCPUs (AMD EPYC), summing to 5.3 min.", "r²SCAN single point, 3 runs (7 atoms): from 75 s (1,815 k-points, spin-polarised) to 95 s (2,178 k-points, spin-polarised) on 4 vCPUs (AMD EPYC), summing to 4.1 min.", "Together these used 4.0 vCPU-hours.", "These runs were for 4 cuts of its faces together."]}}